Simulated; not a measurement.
{"formula": "Ba2GeS4", "space_group": "Pnma", "property": "point defect", "of": {"defect": "N on S's site", "site": ["S", "8d", 0.1743, 0.5131, 0.6471]}, "method": {"name": "r²SCAN+rVV10 supercell at one k-point, searched from several starting structures in PBEsol, corrected for its size, and set against HSE06's band edges", "program": "VASP 6.6.1, with our DFT code for the band edges and the permittivity, and pydefect 0.10.1 for the correction", "known_error": "Twenty-four acceptors' levels were 0.26 eV from measured ones on average, and mostly too deep; formation energies were 0.5 eV off for Schottky and Frenkel pairs, nearly all in halides, and a like calculation of neutral oxygen vacancies was 0.8 eV off."}, "notes": ["Each charge's spin was chosen at a k-point that splits degenerate levels, and in PBEsol unless another came close there, so a higher one may be the true one. Only the nearest neighbours are listed, so longer bonds may be left out.", "The remaining notes are on the crystal's structure and ground state.", "A real form can lie above another if it is made at high pressure or temperature. DFT can also misrank two forms, as r²SCAN puts rutile above anatase, and hcp Co above bcc.", "The gap in r²SCAN+rVV10 is typically 20 to 30% too narrow, by our tests."], "caution": "Some of these results are doubtful; see the notes after them.", "structure": {"cell": {"a": 8.963, "b": 6.831, "c": 12.279}, "sites": [["Ba", "4c", 0.0186, 0.25, 0.1704], ["Ba", "4c", 0.3738, 0.25, 0.9179], ["Ge", "4c", 0.2725, 0.25, 0.5754], ["S", "4c", 0.0161, 0.25, 0.9048], ["S", "4c", 0.1877, 0.25, 0.4062], ["S", "8d", 0.1743, 0.5131, 0.6471]], "relaxed_in": "r²SCAN+rVV10", "starting_structure": "a measured one from the Crystallography Open Database"}, "values": {"stable_charges": null, "transition_levels": null, "formation_energy_with_fermi_level_at_valence_band_top_eV": null, "formation_energy_with_fermi_level_in_mid_gap_eV": null}, "ground_state": {"method": "r²SCAN+rVV10", "program": "our DFT code", "energy_above_hull_meV_per_atom": 15, "magnetic_order": "none"}, "notes_on_the_results": {"notes": ["The perfect crystal gains by a distortion that a defect or a carrier set off in another calculation, so it is probably unstable at 0 K, and these numbers are for the undistorted form.", "Charges from +1 to −1 were calculated, in a supercell of 56 atoms whose images lie 11.3 Å apart. There, at one mean-value k-point, away from Γ, VASP relaxed twelve defect structures with PBEsol, and then, with r²SCAN+rVV10, the best at each charge that the defect held. A relaxation stops, often at its first step in the second functional, once it is predicted to gain under 4 meV more in the first or 8 meV in the second, and that gain is counted. One that runs out of steps may have up to 50 meV left. The size correction (after Kumagai and Oba) uses a static permittivity of 13 to 21 by axis. Of three sites it is on the one that is lowest at a charge of −1, by 0.19 and 0.29 eV in PBEsol. Its other charges were started only there, and on another site its levels may differ.", "The band edges are HSE06's, by our DFT code, 3.4 eV apart. Aligned by the mean electrostatic potential, HSE06's valence-band top lies 0.38 eV below r²SCAN+rVV10's, and its conduction-band bottom 0.23 eV above r²SCAN+rVV10's, whose gap is 2.75 eV with the supercell's settings. Unless it is said below, a deep level stays put while those edges move, so its depth changes by that edge's shift.", "The defect's levels aren't settled, since at a charge of +1 and 0 the whole cell rearranged. Started from the same rearrangement, the perfect supercell gains nothing that matters in PBEsol, so the rearrangement is the defect's own, and reaches too far for this cell.", "The study goes on without counting those runs of the defect, so none of the numbers below is settled. As the Fermi level rises through the gap, the defect's charge goes from +1 to 0, then −1. (+1/0) lies 0.66 eV above the valence-band top and 2.70 eV below the conduction-band bottom. (0/−1) lies 1.19 eV above the valence-band top and 2.17 eV below the conduction-band bottom. A missing state could only deepen the acceptor level.", "At a charge of −1, it has 1 Ge at 1.78 Å, where S had 1 Ge at 2.19 Å. At a charge of 0, with one unpaired electron and 80% of the atoms' spin on one N, it has 1 Ge at 1.83 Å, where S had 1 Ge at 2.19 Å, and lies 0.3 Å off the site. At a charge of +1, with two unpaired electrons and 81% of the atoms' spin on one N, it has 1 Ge at 1.95 Å, where S had 1 Ge at 2.19 Å, and lies 0.5 Å off the site.", "Formation energy, not settled: 2.76 eV with the Fermi level in mid-gap (2.59 eV at the valence-band top and 1.08 eV at the conduction-band bottom), under the conditions of growth that favour the defect most, with chemical potentials, counted from the elements at 0 K, of −1.03 eV for N and −0.96 eV for S, in equilibrium with elemental Ge, N₂ gas at 1000 K and 1 bar and solid Ba₃GeS₅ from the Materials Project.", "At a charge of 0 the defect can capture an electron from the conduction-band bottom, which frees 2.17 eV. Its luminescence isn't settled, since its levels aren't, so these numbers are only for information. The atoms then move, by 6.5 amu^½ Å in mass-weighted distance, and give 0.94 eV to phonons, so the emission peaks at 1.23 eV. Of that relaxation, 0.24 eV is the correction for the cell's size, mostly for the ions' polarisation beyond it. The motion and its forces are only those within the cell. By the forces that set off that motion, the phonons' mean energy is 28 meV, and so the Huang–Rhys factor is 34. That makes the band 0.38 eV wide at half its height in the cold, and 0.54 eV at 300 K. The two states' parabolas cross 0.40 eV up, which is the classical barrier to capture without light. Any error in HSE06's gap passes into these energies.", "At a charge of +1 and 0 at least one starting structure didn't settle, or rearranged the whole cell, and is left out.", "These further numbers aren't settled. States at a charge of +1 and 0 aren't counted, since the whole cell rearranged. If they are counted, then by r²SCAN+rVV10's own states, at +1, 0 and −1, (+1/0) lies 0.35 eV above the valence-band top, (0/−1) lies 1.51 eV above the valence-band top and the uncounted state at a charge of +1 misses being stable by 0.05 eV.", "The remaining notes are on the crystal's structure and ground state.", "The crystal lies 15 meV per atom above another structure of this formula, one built by analogy with a form of Sr₂GeS₄, in space group P2_1/m."]}, "run_times": {"this_property": ["Our DFT code, r²SCAN single point (28 atoms, 18 k-points): 24 s on 4 vCPUs (AMD EPYC).", "Our DFT code, r²SCAN single point (28 atoms, 48 k-points): 8 s on 16 vCPUs (AMD EPYC).", "Our DFT code, r²SCAN single point with band energies, 2 runs (28 atoms, 18 k-points): 13 s (bands at 19 k-points) and 22 s (bands at 44 k-points) on 16 vCPUs (AMD EPYC).", "Our DFT code, HSE06 single point with band energies (28 atoms, 18 k-points, bands at 1 k-point): 3.6 min on 32 vCPUs (AMD EPYC).", "Our DFT code, r²SCAN single point with band energies (28 atoms, 32 k-points, bands at 4 k-points): 14 s on 16 vCPUs (AMD EPYC).", "Our DFT code, r²SCAN DFPT Γ-point phonons, permittivity and Born charges with their ground state (28 atoms, 24 k-points, further k-points of its own for the field's response): 3.8 min on 16 vCPUs (AMD EPYC).", "pydefect, finite-size charge corrections, 14 runs: 2 to 3 s each on 4 vCPUs (AMD EPYC), summing to 32 s.", "Its runs, timed or not, include those on the perfect crystal, and any on an element, but not those behind its hull of competing phases."]}}